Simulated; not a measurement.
{"formula": "CsMn2PuCl8", "space_group": "R-3", "property": "effective masses", "method": {"name": "r²SCAN+U+rVV10 without spin–orbit coupling or phonons, as the bare bands' conductivity masses, averaged over each edge's carriers at 300 K", "program": "The DFT code and BoltzTraP2 26.3.1"}, "notes": ["A carrier's mass is the harmonic mean over directions.", "The distance to the next band is the least at one k-point, among the states within 0.1 eV of the edge.", "The masses are averaged over magnetic domains.", "The moments are held in their order, which a real crystal may have lost at 300 K. Another order, even of nearly the same energy, can halve or double a heavy mass.", "Values are capped at 50 mₑ. A heavier mass is only rough, and the interpolation's noise can make it far too light.", "These masses can depend strongly on the U, and with the same U two codes differed by a quarter in one of our tests. Real carriers in such a crystal may hop as small polarons, which are left out.", "In reality an actinide's 5f bands are much changed by spin–orbit coupling and by correlation, which are left out, so the figures for any edge that is made of them are only a rough guide.", "The remaining notes are on the crystal's structure and ground state.", "A partly filled 5f shell has several states in r²SCAN, and a calculation can end in one that is up to 0.1 eV per atom above the lowest, with another gap and another ranking of the magnetic orders.", "r²SCAN puts the filled 5f levels of plutonium too high and the empty ones too low, so the real gap may be much wider than r²SCAN's, as it was by 1.5 to 2 eV in our tests of three dioxides.", "With spin–orbit coupling a gap in r²SCAN+U+rVV10 is usually too narrow, so it needn't be nearer the real one than the gap without.", "r²SCAN+U+rVV10 can choose the wrong magnetic order, or give one to a crystal that really has none."], "caution": "Some of these results are doubtful; see the notes after them.", "structure": {"cell": {"a": 6.526, "c": 27.981}, "sites": [["Cs", "3a", 0, 0, 0], ["Mn", "6c", 0, 0, 0.2537], ["Pu", "3b", 0, 0, 0.5], ["Cl", "6c", 0, 0, 0.3353], ["Cl", "18f", -0.0175, 0.3334, 0.2226]], "relaxed_in": "r²SCAN+U+rVV10 (U = 1.7 eV on Mn)", "starting_structure": "a calculated one from the Alexandria database"}, "values": {"electron_mass_mₑ": "over 50", "electron_masses_by_direction_mₑ": {"in the ab plane": "over 50", "along c": "over 50"}, "electron_density_of_states_mass_mₑ": 29, "effective_density_of_conduction_states_at_300_K_per_cm3": 4e+21, "distance_to_the_next_conduction_band_of_its_spin_eV": 0.0, "hole_mass_mₑ": "over 50", "hole_masses_by_direction_mₑ": {"in the ab plane": "over 50", "along c": "over 50"}, "hole_density_of_states_mass_mₑ": 23, "effective_density_of_valence_states_at_300_K_per_cm3": 2.8e+21, "distance_to_the_next_valence_band_of_its_spin_eV": 0.23}, "ground_state": {"method": "r²SCAN+U+rVV10", "program": "dft", "energy_above_hull_meV_per_atom": 94, "magnetic_order": "antiferromagnetic"}, "notes_on_the_results": {"notes": ["Electrons: 370 mₑ in the ab plane and 900 along c, with a harmonic mean of 460. Their density-of-states mass, with all bands and valleys, is 29.2 mₑ. At the edge's own wavevector, the next band of its spin lies 0.01 eV higher. Among the states within 0.1 eV of the edge, that vertical distance falls to zero.", "Holes: 21000 mₑ in the ab plane and over 100000 along c, with a harmonic mean of 32000. Their density-of-states mass, with all bands and valleys, is 23.0 mₑ. At the edge's own wavevector, the next band of its spin lies 0.23 eV lower. Among the states within 0.1 eV of the edge, that vertical distance is no smaller.", "The gap of these bands, 1.15 eV, is well under HSE06's, 3.72, so their edges may be other states than the real ones, or have other shapes.", "The magnetic cell is twice as large as the crystal's primitive cell. That folds the bands, so the next band can be the same one, brought from another wavevector.", "The remaining notes are on the crystal's structure and ground state.", "The crystal's relaxation moved far from the starting structure.", "The ground state's moments on plutonium are the spins alone, without the orbital moments that spin–orbit coupling brings. The real moments on plutonium, and their order, may be quite different, or they may vanish.", "In its magnetic order, a distortion strains the crystal by up to 0.3% and shifts atoms by up to 0.01 Å, which is averaged out in the structure that is given."], "on_the_method": {"known_error": "We have no test on magnets or on bands as narrow as its electrons' and holes', whose masses depend strongly on the functional and the U, and whose real carriers often hop as small polarons."}}, "run_times": {"this_property": ["r²SCAN+U+rVV10 single point with band energies, 4 runs (24 atoms, 100 k-points, spin-polarised): from 5.1 min (bands at 28 k-points) to 15 min (bands at 320 k-points) on 16 vCPUs (Intel Xeon), summing to 40 min.", "BoltzTraP2, band interpolation and Boltzmann transport (24 atoms, 10 bands, 42 irreducible k-points): 3 s on 4 vCPUs (Intel Xeon).", "Together these used 11 vCPU-hours."]}}